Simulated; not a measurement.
{"formula": "SrCaAl4", "space_group": "F-43m", "property": "relaxed structure and formation energy", "method": {"name": "r²SCAN", "program": "dft", "known_error": "On alloys and other crystals with few anions or none in our tests, it missed measured formation enthalpies by 0.05 eV per atom and volumes by 1.5% on average. Its competing phases and elements may have used any of our builds. Put on one zero, their energies agreed within 0.13 meV per atom in nine of ten, but about one magnetic run in fifty ended in another state."}, "notes": ["A learned potential took the relaxation's first steps, and DFT finished it. No distortion of lower symmetry was looked for, except any that an order of spins or orbitals brings, so the crystal may be unstable against one.", "The hull is built from a list of measured and predicted phases of these elements, in the same method. Most of those were relaxed by a learned potential and then loosely by DFT, which in a few left the potential's cell as it was.", "The states at the Fermi level are averaged over about 0.1 eV.", "The formation energy is relative to fcc Sr (ferromagnetic in r²SCAN, unlike the real metal; the moments lower that metal by about 8 meV per Sr atom), fcc Ca and fcc Al.", "Our list of phases has no other structure of this formula, so none was compared.", "The relaxed crystal is itself among the listed phases, one from the Materials Project."], "structure": {"cell": {"a": 8.127}, "sites": [["Sr", "4a", 0, 0, 0], ["Ca", "4c", 0.25, 0.25, 0.25], ["Al", "16e", 0.6248, 0.6248, 0.6248]], "relaxed_in": "r²SCAN", "before_relaxation": {"source": "a calculated one from the Materials Project", "space_group": "F-43m", "cell": {"a": 8.135}, "sites": [["Sr", "4a", 0, 0, 0], ["Ca", "4c", 0.25, 0.25, 0.25], ["Al", "16e", 0.6249, 0.6249, 0.6249]]}}, "values": {"formation_energy_eV_per_atom": -0.313, "energy_above_hull_meV_per_atom": 18, "cohesive_energy_eV_per_atom": 3.35, "band_gap_eV": 0.0, "states_at_fermi_level_per_eV_per_atom": 0.44, "unenhanced_sommerfeld_coefficient_mJ_per_K2_per_mol_of_atoms": 1.03, "density_g_per_cm3": 2.92, "volume_Å3_per_atom": 22.37, "magnetic_order": "none", "dimensions_of_bonding": 3, "is_polar": false, "nearest_neighbours_Å": {"Al–Al": 2.87, "Ca–Al": 3.37, "Sr–Al": 3.37}, "neighbours": {"Sr": "12 Al at 3.37 Å and 4 Ca at 3.52 Å", "Ca": "12 Al at 3.37 Å and 4 Sr at 3.52 Å", "Al": "6 Al (3 at 2.87 and 3 at 2.88 Å), 3 Ca at 3.37 Å and 3 Sr at 3.37 Å [icosahedron]"}, "lowest_mixture_of_other_formulas": [{"formula": "CaAl2", "space_group": "Fd-3m", "share_of_atoms": 0.5, "formation_energy_eV_per_atom": -0.363, "structure_is_from": "the Materials Project"}, {"formula": "SrAl2", "space_group": "Imma", "share_of_atoms": 0.5, "formation_energy_eV_per_atom": -0.3, "structure_is_from": "the Materials Project"}], "energy_above_that_mixture_meV_per_atom": 18}, "notes_on_the_results": {"notes": ["No moments survive from a start with parallel spins."]}, "run_times": {"relaxation_and_ground_state": ["r²SCAN single point, 4 runs (6 atoms): from 5 s (4×4×4 k-mesh, spin-polarised) to 10 s (6×6×6 k-mesh, light settings) on 4 vCPUs, summing to 28 s.", "r²SCAN relaxation (6 atoms, 7×7×7 k-mesh, 4 steps): 6 s on 4 vCPUs (Intel Xeon 6975P-C).", "r²SCAN single point with band energies (6 atoms, 7×7×7 k-mesh, bands at 72 k-points): 13 s on 4 vCPUs (Intel Xeon Platinum 8259CL).", "Together these used 3.1 vCPU-minutes."]}}